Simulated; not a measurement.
{"formula": "BaIrZn2", "space_group": "Cmcm", "property": "optical response and colour of a metal", "method": {"name": "r²SCAN", "program": "dft", "known_error": "In our tests on 21 metals, its reflectance near 633 nm missed the measured one by 4 percentage points in the median, but by 19 to 28 in copper, TiN and AuAl₂, and in an earlier test by 38 in VN."}, "notes": ["The spectrum is that of independent particles, without local fields or spin–orbit coupling. The free electrons' damping isn't calculated, but taken as 0.1 eV. The transitions between bands are smeared by 0.1 eV, and their lifetimes, which would smooth peaks and dips, are left out.", "A reflectance is a flat surface's at normal incidence, and the colour is that of its mirror reflection in daylight. They and ε are means over polarisations. The film is free-standing and has that mean ε, and the sunlight is AM1.5G. The sphere is far smaller than the wavelength, and a value for a range is a mean over photon energy. The dip is the lowest clear local minimum from 390 to 750 nm, and its place is only rough.", "The lowest plasmon is taken as the first energy at which ε₁ rises through zero with an ε₂ under 2, or under 5 if that zero is sharp. The strongest peak of energy loss can lie far higher. Over 8 eV ε₁ often grazes zero, so the plasmon can be many eV wide, and another zero could have counted. Its energy hasn't been tested against measurement."], "values": {"unscreened_plasma_energy_of_free_electrons_eV": 4.0, "least_unscreened_plasma_energy_over_polarisations_eV": 2.78, "polarisation_of_plasmon_and_onset": "along c", "lowest_plasmon_eV": 10.32, "interband_onset_eV": null, "reflectance_percent": {"450 nm": 49, "550 nm": 53, "633 nm": 55, "650 nm": 54}, "permittivity_at_633_nm": {"ε1": -5.1, "ε2": 18}, "dip_in_reflectance": {"wavelength_nm": 450, "reflectance_percent": 49}, "interband_ε2": {"0.5 eV": 38, "0.75 eV": 27, "1 eV": 24, "1.25 eV": 17, "1.5 eV": 20, "2 eV": 17, "3 eV": 9.8, "5 eV": 4.1}, "plasmonic_quality_−ε1/ε2_at_633_nm": 0.29, "colour_CIELAB": {"L*": 78, "a*": 1, "b*": 3, "C*": 4}, "sunlight_absorbed_by_an_opaque_piece_percent": 44, "daylight_through_a_10_nm_film_percent": 32, "width_of_hyperbolic_range_eV": 0.0, "absorption_of_a_small_sphere_in_water_um2_per_um3": {"400 to 700 nm": 18, "700 to 1350 nm": 6.8}, "mean_interband_ε2_from_800_to_2500_nm": 23}, "structure": {"cell": {"a": 4.243, "b": 11.573, "c": 7.505}, "sites": [["Ba", "4c", 0, 0.0503, 0.25], ["Ir", "4c", 0, 0.7821, 0.25], ["Zn", "8f", 0, 0.3093, 0.0645]], "relaxed_in": "r²SCAN", "starting_structure": "a calculated one from the Alexandria database"}, "ground_state": {"method": "r²SCAN", "program": "dft", "energy_above_hull_meV_per_atom": 51, "magnetic_order": "none"}, "notes_on_the_results": {"notes": ["The free electrons' plasma energy is 4.00 eV (4.2 along a, 2.8 along b and 4.7 along c). The plasmon is given for light polarised along c, where the crystal conducts best. That polarisation's ε₁ first rises through zero at 5.77 eV, but with an ε₂ of 3.1 that is too damped to count as a plasmon. With such a loss a zero counts only if its width is under a fifth of its energy, and this one's width is more than that energy. The lowest zero that is sharp, or has little loss, is the plasmon at 10.32 eV.", "Up to 8 eV, the mean ε₂ of the transitions between bands has a local peak of 4.4 at 7.4 eV. For light polarised along c, the ε₂ of the transitions between bands is already over 1 at 0.3 eV, the lowest energy that is looked at, so no onset is given. A clear window, in which it stays under 1 just above the plasmon, is looked for only where the plasmon lies under 5 eV.", "At 633 nm, by axis, ε is −13 + 26i along a, 4.0 + 9.8i along b and −6.5 + 18i along c. Depending on the polarisation, it reflects 68% along a, 36% along b and 60% along c, a contrast of 32 points.", "The absorption of a small sphere of it in water has no strong, clear peak between 0.5 and 5 eV, but rises to 87 μm² per μm³ by 5 eV. The sphere's plasmon needs ε₁ near −3.5 and a small ε₂.", "From 3.96 eV to 6.61 eV, ε₁ is negative for one polarisation and positive for another, and that is the widest of several such stretches. But to count as hyperbolic it has to be larger in size than ε₂ in both, and no such range is 0.05 eV wide. Within that stretch it comes nearest at 5.54 eV, where ε is −1.1 + 2.6i along a, 2.3 + 5.4i along b and −0.39 + 3.0i along c."]}, "run_times": {"this_property": ["r²SCAN single point with independent-particle optics (8 atoms, 320 k-points, 80-point k-mesh for the optics, 125 bands, k·p interpolation between the k-points): 58 s on 4 vCPUs (AMD EPYC)."]}}